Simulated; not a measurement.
{"material": "amorphous SiO₂/largely crystalline HfO₂ with an oxide layer of 75% Al and 25% Gd", "family": "dipole layers between amorphous silica and largely crystalline hafnia", "design": {"dopant": "Al", "codopant": "Gd", "share": 25}, "added_cations_1e14_per_cm2": {"Al": 5.44, "Gd": 1.81}, "method": "Learned potentials made this structure. NEP89 quenched the two films, and PET-MAD relaxed them, and then, with every mass set to 25 u, melted the middle of the stack at 5000 K, held it at 3200 K for 4.5 ps, cooled it to 1400 K in 9 ps and then to 100 K, and relaxed it. r²SCAN in VASP at 420 eV (PAW, Γ point, dipole correction) then relaxed it for up to 12 steps, towards 0.12 eV/Å. Atoms tagged 0 stayed where the potentials put them, and those tagged 2 moved as one body. A threshold shift is the vacuum step of a blank, which is the same stack with a layer of HfO₂, less this stack's. The learned potential is poor for open 4f shells, so it melted Y in place of Gd, and only the DFT relaxation tells the two apart. There Gd is trivalent, with its 4f electrons held in the core, so their levels are left out of the gap. Our DFT code has no PAW file of Eu, Gd or Yb with 4f in the core, so VASP calculated these cells. The undoped ones are our DFT code's.", "check_against_measurements": "This method missed its check: for six elements, differences between mean shifts were 0.32 V off, where 0.25 was allowed and predicting no change gives 0.44. That supports a large change's direction, and not its size. The other quantities are unchecked. Measured with Al alone, in other stacks: +40 mV for each 10¹⁴/cm² (Suarez-Segovia et al., IEEE Electron Device Letters), and +0.12 V for 0.56 nm of its oxide (Zheng et al., IEEE Transactions on Electron Devices, 2022). Measured with Gd alone, in other stacks: about −0.35 V from a cap of unknown dose, though +0.11 V without the gate's silicon overlayer (Caraveo-Frescas et al., Applied Physics Letters, 2012).", "limits": "There is no silicon channel, gate metal or fixed charge, and the layer was put at the interface by hand. The potentials have no explicit long-range electrostatics. PET-MAD's energies favour large dipoles more than r²SCAN's do, so it probably exaggerates differences between layers. The slab's free faces can set its gap. The melt's height is fixed by an assumed volume for each oxide, which the added thickness mostly repeats.", "note": "This is one small glass. Its step scatters from glass to glass by 0.6 to 1.2 V, depending on the layer, so only the mean of many is a prediction. A state's shares are of its weight inside VASP's PAW spheres, and another division would give other shares.", "zero_of_the_shifts": "The blank only adds HfO₂ to HfO₂, which should shift nothing, yet its vacuum step lies 0.26 ± 0.05 V from that of the stack with no layer, for an unknown cause. So the zero of these shifts is unsure by about that much, and those from the blank were mostly more negative than the measured ones. This layer's mean shift is negative from the blank and positive from the stack with no layer, so the calculation doesn't show which way it moves a threshold.", "threshold_shift_of_all_cells_V": {"mean": -0.094, "standard_error": 0.076, "cells": 127, "mean_from_the_stack_with_no_layer": 0.171}, "r2SCAN": {"vacuum_step_hafnia_less_silica_eV": -1.394, "slab_gap_eV": 4.044, "highest_filled_state_shares": {"Si": 0.0, "O": 0.96, "Hf": 0.0, "Al": 0.0, "Gd": 0.03}, "lowest_empty_state_shares": {"Si": 0.0, "O": 0.15, "Hf": 0.85, "Al": 0.0, "Gd": 0.0}, "threshold_shift_V": -0.146, "largest_force_left_eV_per_angstrom": 0.322, "dopants": {"Al": {"effective_coordination_number": 3.92, "oxygen_bond_angstrom": 1.766, "share_of_its_oxygens_on_Si": 0.5, "share_of_its_oxygens_on_Hf": 0.4}, "Gd": {"effective_coordination_number": 4.5, "oxygen_bond_angstrom": 2.249, "share_of_its_oxygens_on_Si": 0.56, "share_of_its_oxygens_on_Hf": 0.22}}, "Si_O_Si_bridges": 40, "oxygens_on_one_Si": 16, "O_O_bonds": 0}, "structure_from_the_learned_potentials": {"cell_angstrom": [10.5, 10.5, 29.0], "elements": "Si O Si O O O O Si Si Si O Si Si O O O O O Si O O O Si Si O O Si O O Si Si O Si O O O O O Si O O Si O O O O O Si Si O O O O Si Si O O O O O O Si Si O O O O Si O Si O O O Hf Hf O Hf Hf O Hf Hf O O O O O O O O O Hf Hf Hf O O O O O O O Hf Hf Hf Hf O O O O Hf O O O Hf O O Hf O O O O O Hf O O O O O Hf O O O O Hf O Hf Hf Hf Hf O O O O O Hf O Al Gd O O O O O Al O Al O O Gd O Al Al O Al O", "tags": "11111001000011011001110101010110000100111000010100101100000111001011101122211121121121111122211112121112121211111212221211212212111211111211122111111111111111111111", "positions_angstrom": [[6.294, 6.857, 9.637], [9.913, 10.044, 12.741], [1.677, 4.135, 10.66], [3.571, 1.008, 12.359], [7.0, 0.423, 9.481], [4.228, 0.771, 6.052], [3.615, 0.023, 8.407], [0.12, 6.598, 10.245], [8.544, 1.323, 6.168], [1.654, 8.799, 6.673], [7.317, 7.693, 6.15], [6.32, 3.353, 6.205], [4.122, 10.316, 13.605], [8.167, 4.534, 12.415], [10.498, 6.438, 8.594], [6.503, 5.89, 10.92], [9.167, 6.978, 10.811], [3.289, 8.769, 6.504], [4.272, 9.977, 7.022], [6.67, 8.373, 10.012], [1.512, 2.075, 14.662], [2.854, 9.375, 13.659], [1.027, 1.058, 5.884], [5.745, 2.944, 9.296], [3.034, 5.487, 8.069], [4.538, 2.044, 9.951], [7.544, 6.204, 6.792], [1.238, 7.538, 10.913], [8.376, 9.32, 8.033], [3.782, 0.822, 10.685], [7.588, 3.042, 11.983], [3.107, 3.1, 7.179], [0.102, 6.146, 7.014], [7.594, 2.522, 5.62], [7.888, 10.376, 5.753], [10.356, 10.489, 15.364], [9.104, 5.886, 6.485], [1.35, 9.315, 8.214], [8.951, 0.297, 11.737], [9.534, 0.128, 10.185], [3.551, 6.321, 13.669], [2.081, 4.222, 7.714], [1.308, 1.248, 7.489], [0.946, 4.78, 6.706], [2.177, 1.953, 5.106], [1.748, 3.002, 11.773], [8.712, 1.345, 7.813], [6.429, 9.849, 10.566], [7.343, 9.203, 6.753], [6.665, 4.953, 6.212], [6.874, 3.013, 10.499], [1.139, 9.95, 5.626], [4.842, 10.085, 10.792], [3.945, 5.478, 9.384], [8.544, 0.18, 8.937], [5.803, 9.532, 7.144], [6.145, 2.661, 7.683], [0.892, 7.412, 6.364], [7.179, 6.339, 8.371], [8.757, 1.906, 11.954], [1.549, 3.594, 9.121], [6.7, 8.463, 13.936], [2.012, 0.276, 8.601], [4.918, 3.121, 5.368], [3.078, 5.053, 10.699], [10.025, 1.533, 5.524], [2.213, 0.668, 10.174], [0.119, 1.543, 15.383], [5.122, 4.412, 9.163], [3.613, 2.255, 5.878], [4.679, 6.91, 9.416], [7.445, 10.116, 11.812], [2.009, 9.703, 22.045], [9.015, 8.032, 23.176], [0.276, 5.595, 21.567], [0.243, 3.652, 20.562], [8.998, 2.682, 20.928], [7.834, 3.728, 14.958], [9.024, 4.606, 22.073], [3.904, 5.624, 17.777], [5.69, 7.876, 19.41], [7.265, 6.787, 23.304], [0.2, 5.374, 16.567], [7.35, 1.126, 20.818], [5.513, 1.64, 22.75], [7.131, 7.352, 12.801], [5.18, 4.213, 18.095], [3.966, 9.018, 19.79], [2.022, 1.924, 19.05], [5.724, 1.802, 19.052], [3.756, 0.304, 22.583], [7.257, 0.304, 22.594], [5.512, 8.04, 23.169], [5.67, 9.876, 18.197], [3.766, 3.658, 20.608], [7.854, 4.637, 17.004], [5.477, 6.932, 17.582], [3.767, 9.226, 23.886], [6.673, 2.429, 16.302], [9.015, 1.636, 22.766], [2.2, 8.139, 19.478], [0.392, 0.354, 18.744], [3.999, 0.439, 18.75], [3.775, 5.599, 21.566], [3.876, 6.374, 19.661], [2.014, 1.64, 22.748], [7.272, 6.415, 19.68], [2.004, 7.133, 21.369], [7.227, 6.478, 16.42], [3.844, 1.111, 20.718], [9.089, 10.038, 18.319], [3.636, 3.521, 13.781], [2.003, 2.743, 20.967], [5.526, 4.612, 22.063], [0.074, 6.279, 19.524], [0.254, 0.302, 22.593], [5.506, 7.132, 21.363], [3.765, 6.785, 23.306], [8.558, 2.127, 18.863], [0.261, 9.222, 23.894], [2.173, 7.047, 17.804], [7.344, 0.281, 18.949], [7.254, 9.225, 23.894], [0.34, 8.925, 19.673], [2.024, 4.61, 22.064], [0.266, 6.781, 23.312], [7.213, 3.712, 20.386], [7.28, 5.596, 21.565], [0.132, 1.091, 20.669], [10.472, 7.763, 14.41], [1.124, 5.467, 14.016], [5.514, 9.705, 22.034], [4.816, 2.756, 15.473], [7.35, 8.987, 19.925], [2.084, 2.927, 17.273], [9.017, 7.886, 19.352], [5.471, 2.696, 21.008], [2.011, 8.035, 23.174], [8.539, 5.704, 14.863], [2.185, 9.976, 18.314], [8.497, 7.484, 17.47], [9.018, 7.129, 21.368], [9.009, 9.699, 22.048], [6.978, 3.342, 18.168], [4.43, 0.986, 14.676], [2.727, 4.952, 14.405], [1.759, 7.61, 13.003], [3.199, 4.397, 16.092], [0.45, 1.766, 17.027], [6.054, 7.358, 14.968], [2.099, 4.529, 18.454], [0.407, 5.093, 10.861], [10.304, 6.082, 15.022], [5.474, 9.426, 13.428], [2.489, 2.312, 13.163], [6.701, 2.837, 13.361], [7.929, 9.179, 14.629], [5.516, 5.738, 13.285], [5.893, 4.645, 15.125], [0.896, 5.792, 18.041], [8.028, 6.198, 11.774], [9.408, 2.55, 15.012], [9.637, 9.318, 14.329], [3.765, 1.88, 17.073]]}, "structure_after_r2SCAN": {"cell_angstrom": [10.5, 10.5, 29.0], "elements": "Si O Si O O O O Si Si Si O Si Si O O O O O Si O O O Si Si O O Si O O Si Si O Si O O O O O Si O O Si O O O O O Si Si O O O O Si Si O O O O O O Si Si O O O O Si O Si O O O Hf Hf O Hf Hf O Hf Hf O O O O O O O O O Hf Hf Hf O O O O O O O Hf Hf Hf Hf O O O O Hf O O O Hf O O Hf O O O O O Hf O O O O O Hf O O O O Hf O Hf Hf Hf Hf O O O O O Hf O Al Gd O O O O O Al O Al O O Gd O Al Al O Al O", "tags": "11111001000011011001110101010110000100111000010100101100000111001011101122211121121121111122211112121112121211111212221211212212111211111211122111111111111111111111", "positions_angstrom": [[6.307, 6.899, 9.618], [9.835, 10.002, 12.759], [1.653, 4.202, 10.63], [3.602, 1.253, 12.297], [7.002, 0.461, 9.467], [4.228, 0.771, 6.052], [3.615, 0.023, 8.407], [0.103, 6.686, 10.226], [8.544, 1.323, 6.168], [1.654, 8.799, 6.673], [7.317, 7.693, 6.15], [6.32, 3.353, 6.205], [4.079, 10.689, 13.622], [8.115, 4.6, 12.46], [10.498, 6.438, 8.594], [6.531, 5.953, 10.915], [9.164, 7.035, 10.872], [3.289, 8.769, 6.504], [4.272, 9.977, 7.022], [6.636, 8.434, 9.958], [1.37, 2.396, 14.498], [2.831, 9.721, 13.669], [1.027, 1.058, 5.884], [5.767, 2.988, 9.274], [3.034, 5.487, 8.069], [4.542, 2.103, 9.893], [7.544, 6.204, 6.792], [1.198, 7.702, 10.801], [8.376, 9.32, 8.033], [3.783, 0.911, 10.659], [7.582, 3.071, 11.957], [3.107, 3.1, 7.179], [0.102, 6.146, 7.014], [7.594, 2.522, 5.62], [7.888, 10.376, 5.753], [10.058, 10.939, 15.256], [9.104, 5.886, 6.485], [1.35, 9.315, 8.214], [8.938, 0.331, 11.728], [9.528, 0.122, 10.192], [3.28, 6.718, 13.42], [2.081, 4.222, 7.714], [1.308, 1.248, 7.489], [0.946, 4.78, 6.706], [2.177, 1.953, 5.106], [1.672, 3.046, 11.705], [8.712, 1.345, 7.813], [6.405, 9.9, 10.542], [7.343, 9.203, 6.753], [6.665, 4.953, 6.212], [6.911, 3.063, 10.457], [1.139, 9.95, 5.626], [4.828, 10.16, 10.808], [3.958, 5.5, 9.367], [8.544, 0.18, 8.937], [5.803, 9.532, 7.144], [6.145, 2.661, 7.683], [0.892, 7.412, 6.364], [7.179, 6.339, 8.371], [8.773, 1.941, 11.928], [1.525, 3.623, 9.11], [6.543, 8.694, 13.784], [2.012, 0.276, 8.601], [4.918, 3.121, 5.368], [3.097, 5.07, 10.684], [10.025, 1.533, 5.524], [2.216, 0.696, 10.167], [-0.053, 1.977, 15.207], [5.161, 4.467, 9.147], [3.613, 2.255, 5.878], [4.68, 6.937, 9.441], [7.417, 10.173, 11.803], [1.845, 10.408, 21.708], [8.851, 8.736, 22.838], [0.112, 6.3, 21.23], [0.074, 4.351, 20.258], [8.839, 3.372, 20.614], [7.686, 4.138, 14.665], [8.86, 5.31, 21.735], [3.802, 6.294, 17.43], [5.523, 8.553, 19.082], [7.101, 7.491, 22.966], [0.221, 5.532, 16.426], [7.186, 1.797, 20.484], [5.349, 2.344, 22.412], [6.976, 7.635, 12.61], [5.024, 4.839, 17.661], [3.801, 9.687, 19.465], [1.753, 2.622, 18.787], [5.549, 2.51, 18.777], [3.592, 1.008, 22.245], [7.093, 1.008, 22.257], [5.348, 8.744, 22.832], [5.477, 10.596, 17.868], [3.613, 4.36, 20.311], [7.648, 5.286, 16.684], [5.437, 7.569, 17.282], [3.603, 9.93, 23.548], [6.54, 2.926, 16.174], [8.851, 2.34, 22.428], [2.046, 8.811, 19.121], [0.226, 1.02, 18.487], [3.818, 1.135, 18.45], [3.611, 6.303, 21.228], [3.76, 7.059, 19.302], [1.85, 2.344, 22.41], [7.118, 7.101, 19.367], [1.84, 7.837, 21.031], [7.248, 7.153, 16.106], [3.655, 1.82, 20.4], [8.919, 10.692, 18.06], [3.495, 3.896, 13.616], [1.851, 3.46, 20.653], [5.362, 5.317, 21.725], [-0.058, 6.95, 19.224], [0.09, 1.006, 22.255], [5.342, 7.836, 21.026], [3.601, 7.489, 22.969], [8.412, 2.814, 18.575], [0.097, 9.926, 23.557], [1.989, 7.668, 17.466], [7.166, 0.976, 18.608], [7.09, 9.929, 23.557], [0.199, 9.594, 19.382], [1.86, 5.314, 21.727], [0.102, 7.485, 22.975], [7.047, 4.406, 20.078], [7.116, 6.3, 21.228], [-0.072, 1.776, 20.375], [10.494, 8.068, 14.614], [0.9, 5.742, 13.775], [5.35, 10.409, 21.696], [4.674, 3.255, 15.363], [7.162, 9.669, 19.558], [1.795, 3.665, 17.037], [8.877, 8.608, 19.058], [5.303, 3.398, 20.697], [1.847, 8.74, 22.837], [8.473, 6.135, 14.565], [2.023, 10.655, 18.033], [8.598, 8.01, 17.203], [8.854, 7.833, 21.03], [8.845, 10.404, 21.711], [6.83, 4.016, 17.91], [4.232, 1.442, 14.63], [2.517, 5.317, 14.138], [1.559, 8.084, 12.913], [3.036, 4.993, 15.84], [0.278, 2.314, 16.806], [5.758, 7.587, 14.696], [2.063, 5.202, 18.275], [0.425, 5.197, 10.84], [10.224, 6.326, 14.904], [5.492, 9.898, 13.483], [2.478, 2.528, 13.118], [6.677, 2.839, 13.284], [7.826, 9.027, 14.74], [5.213, 6.056, 12.951], [5.755, 4.911, 14.69], [0.794, 6.372, 17.813], [8.002, 6.321, 11.867], [9.281, 3.014, 14.806], [9.524, 9.518, 14.45], [3.487, 2.558, 16.892]]}, "run_times": ["melt and quench of 2 cells with the learned potential PET-MAD, 64 runs (164 atoms): 2,095 to 5,584 s each on 4 vCPUs (AMD EPYC, Intel Xeon).", "r²SCAN relaxation in VASP, 128 runs (164 atoms): 663 to 18,390 s each on 16 vCPUs (AMD EPYC, Intel Xeon).", "HSE06 single point in VASP, 4 runs (164 atoms): 1,049 to 1,639 s each on 16 vCPUs (AMD EPYC, Intel Xeon)."]}